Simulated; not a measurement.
{"formula": "Al2O3", "space_group": "R-3c", "property": "point defect", "of": {"defect": "P on Al's site"}, "method": {"name": "HSE06 supercell at one k-point, with the atoms relaxed from where r²SCAN left them after a search in PBEsol, and corrected for its size, with r²SCAN's changes of energy in a larger supercell of 190 atoms", "program": "VASP 6.6.1, with our DFT code for the band gap and the permittivities, and pydefect 0.10.1 for the correction", "known_error": "This sort of defect wasn't checked systematically, but donors' levels deeper than 0.1 eV were 0.3 eV from measured ones on average, and anion vacancies' 0.5 eV; those tests had no larger supercell and no relaxation in the hybrid. This method failed a later check on impurities of many sorts, though it would have passed without the cases in Ge. It missed 11 of 52 measured levels, and we allowed at most a fifth. With each missed one put at a band edge, it was off by 17% of the gap on average, and a guess of mid-gap by 24%. That leaves out 54 more, which it hadn't settled or hadn't been run for. Of the 33 in hosts other than Ge it missed 2, and was off by 9%, against that guess's 24%."}, "notes": ["Charges from +2 to −4 were calculated, in a supercell of 80 atoms whose images lie 9.5 Å apart. There, at one mean-value k-point, away from Γ, VASP relaxed 35 defect structures with PBEsol, and then, with r²SCAN, the best at each charge that the defect held. A relaxation stops, often at its first step in the second functional, once it is predicted to gain under 4 meV more in the first or 8 meV in the second, and that gain is counted. One that runs out of steps may have up to 50 meV left. The size correction (after Kumagai and Oba) uses a static permittivity of 9.3 to 11.3 by axis.", "Only the nearest neighbours are listed, so longer bonds may be left out.", "The remaining notes are on the crystal's structure and ground state.", "The gap in r²SCAN is typically 20 to 30% too narrow, by our tests."], "caution": "Some of these results are doubtful; see the notes after them.", "values": {"host_band_gap_eV": 8.09, "stable_charges": [2, 0, -1, -2, -4], "transition_levels": [{"charges": "+2/0", "above_valence_band_eV": 4.76, "below_conduction_band_eV": 3.34}, {"charges": "0/-1", "above_valence_band_eV": 6.15, "below_conduction_band_eV": 1.94}, {"charges": "-1/-2", "above_valence_band_eV": 6.21, "below_conduction_band_eV": 1.89}, {"charges": "-2/-4", "above_valence_band_eV": 7.22, "below_conduction_band_eV": 0.88}]}, "structure": {"cell": {"a": 4.759, "c": 12.995}, "sites": [["Al", "12c", 0, 0, 0.1481], ["O", "18e", 0.3064, 0, 0.25]], "relaxed_in": "r²SCAN", "starting_structure": "a measured one from the Crystallography Open Database"}, "ground_state": {"method": "r²SCAN", "program": "our DFT code", "energy_above_hull_meV_per_atom": 0, "magnetic_order": "none"}, "notes_on_the_results": {"notes": ["VASP then relaxed the perfect cell and seven of the defect's structures in HSE06, on the same lattice. The perfect cell's atoms hardly moved. The valence-band top is the perfect cell's highest level, moved by r²SCAN's step from its k-point to the true top, and the gap of 8.1 eV is HSE06's by our DFT code.", "With r²SCAN, VASP also relaxed the states that are stable or nearly so in a larger supercell, of 190 atoms whose images lie 12.7 Å apart, and corrected them likewise. That changed their energies by −0.04 eV at +2, +0.02 eV at +1, −0.02 eV at 0, −0.07 eV at −1, −0.17 eV at −2, −0.24 eV at −3 and −0.37 eV at −4. HSE06 wasn't run in that cell, and its energies at those charges are given the same changes. A still larger cell might move a level by up to as much again, either way.", "As the Fermi level rises through the gap, the defect's charge goes from +2 to 0, then −1, then −2, then −4. (+2/0) lies 4.76 eV above the valence-band top and 3.34 eV below the conduction-band bottom. It takes more than one electron at once (negative U), and there the charge +1 lies 0.34 eV higher. (0/−1) lies 6.15 eV above the valence-band top and 1.94 eV below the conduction-band bottom. (−1/−2) lies 6.21 eV above the valence-band top and 1.89 eV below the conduction-band bottom. (−2/−4) lies 7.22 eV above the valence-band top and 0.88 eV below the conduction-band bottom. It takes more than one electron at once (negative U), and there the charge −3 lies 0.13 eV higher.", "Counting from the valence-band top, the study from r²SCAN's energies, in the same gap, has (+2/0) at 4.75 eV; (0/−1) at 6.06 eV; (−1/−2) at 6.41 eV; (−2/−4) at 7.38 eV.", "At a charge of +2, it has 6 O at 1.68 to 1.79 Å, where Al had 6 O at 1.86 to 1.97 Å. At a charge of 0, it has 3 O at 1.72 Å, where Al had 6 O at 1.86 to 1.97 Å (of which 3 O are now 2.39 Å away), and lies 0.3 Å off the site. At a charge of −1, with one unpaired electron and 68% of the atoms' spin on one P, it has 3 O at 1.86 to 1.93 Å, where Al had 6 O at 1.86 to 1.97 Å (of which 3 O are now 2.60 Å away), and lies 0.6 Å off the site. At a charge of −2, it has 3 O at 1.92 Å, where Al had 6 O at 1.86 to 1.97 Å (of which 3 O are now 2.80 Å away), and lies 0.8 Å off the site. At a charge of −4, it has 2 O at 1.81 to 1.97 Å, where Al had 6 O at 1.86 to 1.97 Å (of which 4 O are now 2.55 to 2.99 Å away), and lies 1.0 Å off the site, and one Al atom has moved 0.9 Å towards the defect's site.", "The defect's own relaxation in HSE06 gained 0.01 eV at +2, 0.01 eV at +1, 0.02 eV at 0, 0.01 eV at −1, 0.01 eV at −2, 0.02 eV at −3 and 0.02 eV at −4.", "The following capture's numbers are only for information, and aren't settled, since one of its two states isn't counted as stable. At a charge of 0 the defect can capture a hole from the valence-band top, which frees 4.41 eV. The atoms then move, by 1.4 amu^½ Å in mass-weighted distance, and give 1.65 eV to phonons, so the emission peaks at 2.77 eV. Of that relaxation, 0.50 eV is the correction for the cell's size, mostly for the ions' polarisation beyond it. The motion and its forces are only those within the cell. By the forces that set off that motion, the phonons' mean energy is 85 meV, and so the Huang–Rhys factor is 19. That makes the band 0.88 eV wide at half its height in the cold, and 0.91 eV at 300 K. The two states' parabolas cross 1.2 eV up, which is the classical barrier to capture without light. Any error in HSE06's gap passes into these energies. This capture is at the level (+1/0), 4.41 eV above the valence-band top and 3.68 eV below the conduction-band bottom. That isn't among the levels above, since the state at a charge of +1 misses being stable by 0.34 eV where it comes nearest. In that state, with one unpaired electron and 48% of the atoms' spin on one P, it has 3 O at 1.63 Å, where Al had 6 O at 1.86 to 1.97 Å (of which 3 O are now 2.23 Å away).", "The charge −1 is stable by only 0.03 eV, which is within this method's error, so it may not be stable at all. HSE06 often makes so wide a gap too narrow, by a few tenths of an eV or, in the widest, by over 2 eV, so levels may lie further from one edge or both than is given, and one just inside the true gap may be missed.", "The functionals r²SCAN, HSE06 and DD-RSH-CAM agree that this defect can turn positive (a donor level) or negative (an acceptor level), but not on its charges: in r²SCAN and HSE06 it is stable at a charge of +2, 0, −1, −2 and −4; in DD-RSH-CAM at +2, 0, −2, −3 and −4. A level counts here however deep it is, and needn't dope the crystal. Further charges may be stable in r²SCAN and DD-RSH-CAM. Of the levels that can be compared, (+2/0) differs most: r²SCAN, HSE06 and DD-RSH-CAM put it 59%, 59% and 61% of the way up their gaps, and differ by 2% of the gap. These results aren't independent: each hybrid starts from r²SCAN's structures and spins and tries no other charge, and r²SCAN takes HSE06's band edges.", "Across a series of dopants on Al's site in this crystal, r²SCAN, HSE06 and DD-RSH-CAM agree on the trend of the levels that all three give as values. Among 5 dopants, 13 pairs of those levels have the same charges and lie at least 5% of the gap apart in some functional, and all three put 13 of these pairs in the same order. That leaves out any level that one of them doesn't settle, on which they may agree less. On whether a dopant can turn positive, negative, both or neither anywhere in the gap, they agree for 6 of the 6 whose stable charges all three give."]}, "run_times": {"this_property": ["Our DFT code, r²SCAN single point (10 atoms, 100 k-points): 6 s on 4 vCPUs (Intel Xeon).", "Our DFT code, HSE06 single point with band energies (10 atoms, 4×4×4 k-mesh, bands at 1 k-point): 9 s on 16 vCPUs (AMD EPYC).", "Our DFT code, r²SCAN single point with band energies (10 atoms, 6×6×6 k-mesh, bands at 4 k-points): 5 s on 4 vCPUs (Intel Xeon).", "Our DFT code, r²SCAN DFPT Γ-point phonons, permittivity and Born charges with their ground state (10 atoms, 100 k-points, further k-points of its own for the field's response): 9 s on 16 vCPUs (AMD EPYC).", "pydefect, finite-size charge corrections, 48 runs: 2 to 4 s each on 4 vCPUs (AMD EPYC), summing to 2.3 min.", "Its runs, timed or not, include those on the perfect crystal, and the semilocal search for the defect's structures."]}}